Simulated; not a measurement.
{"formula": "Ca2ZnGa", "space_group": "Fm-3m", "property": "optical response and colour of a metal", "method": {"name": "r²SCAN", "program": "dft", "known_error": "In our tests on 21 metals, its reflectance near 633 nm missed the measured one by 4 percentage points in the median, but by 19 to 28 in copper, TiN and AuAl₂, and in an earlier test by 38 in VN."}, "notes": ["The spectrum is that of independent particles, without local fields or spin–orbit coupling. The free electrons' damping isn't calculated, but taken as 0.1 eV. The transitions between bands are smeared by 0.1 eV, and their lifetimes, which would smooth peaks and dips, are left out.", "A reflectance is a flat surface's at normal incidence, and the colour is that of its mirror reflection in daylight. They and ε are means over polarisations. The film is free-standing and has that mean ε, and the sunlight is AM1.5G. The sphere is far smaller than the wavelength, and a value for a range is a mean over photon energy. The dip is the lowest clear local minimum from 390 to 750 nm, and its place is only rough.", "The lowest plasmon is taken as the first energy at which ε₁ rises through zero with an ε₂ under 2, or under 5 if that zero is sharp. The strongest peak of energy loss can lie far higher. Over 8 eV ε₁ often grazes zero, so the plasmon can be many eV wide, and another zero could have counted. Its energy hasn't been tested against measurement."], "values": {"unscreened_plasma_energy_of_free_electrons_eV": 5.5, "lowest_plasmon_eV": 11.28, "interband_onset_eV": null, "reflectance_percent": {"450 nm": 61, "550 nm": 52, "633 nm": 59, "650 nm": 59}, "permittivity_at_633_nm": {"ε1": -6.7, "ε2": 13}, "dip_in_reflectance": {"wavelength_nm": 530, "reflectance_percent": 50}, "interband_ε2": {"0.5 eV": 56, "0.75 eV": 20, "1 eV": 10, "1.25 eV": 10, "1.5 eV": 12, "2 eV": 12, "3 eV": 6.9, "5 eV": 4.7}, "plasmonic_quality_−ε1/ε2_at_633_nm": 0.5, "colour_CIELAB": {"L*": 79, "a*": 7, "b*": -5, "C*": 9}, "sunlight_absorbed_by_an_opaque_piece_percent": 34, "daylight_through_a_10_nm_film_percent": 35, "absorption_of_a_small_sphere_in_water_um2_per_um3": {"400 to 700 nm": 24, "700 to 1350 nm": 7.6}, "mean_interband_ε2_from_800_to_2500_nm": 17}, "structure": {"cell": {"a": 7.297}, "sites": [["Ca", "8c", 0.25, 0.25, 0.25], ["Zn", "4a", 0, 0, 0], ["Ga", "4b", 0.5, 0.5, 0.5]], "relaxed_in": "r²SCAN", "starting_structure": "a calculated one from the Materials Project"}, "ground_state": {"method": "r²SCAN", "program": "dft", "energy_above_hull_meV_per_atom": 33, "magnetic_order": "none"}, "notes_on_the_results": {"notes": ["With the transitions between bands, the lowest plasmon lies at 11.28 eV, where the mean ε₁ rises through zero and ε₂, with the free electrons' part, is 0.26.", "Up to 8 eV, the mean ε₂ of the transitions between bands has local peaks of 14 at 1.8 eV and 5.5 at 5.2 eV. It is already over 1 at 0.3 eV, the lowest energy that is looked at, so no onset is given. A clear window, in which it stays under 1 just above the plasmon, is looked for only where the plasmon lies under 5 eV.", "Between 0.5 and 5 eV, a small sphere of it in water absorbs with its most prominent peak at 3.92 eV, where its cross-section for each volume is 99 μm² per μm³ and ε is −2.4 + 3.9i. The sphere's plasmon needs ε₁ near −3.5 and a small ε₂."]}, "run_times": {"this_property": ["r²SCAN single point with independent-particle optics (4 atoms, 9×9×9 k-mesh, 61 bands, k·p interpolation between the k-points): 21 s on 4 vCPUs (AMD EPYC)."]}}